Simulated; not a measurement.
{"subject": "Segregation of Ge to the coincidence interface of Mo(110) with Ru(0001)", "series": ["Guests at the coincidence interface of Mo(110) with Ru(0001), in which the guest changes", "Ge at the interfaces of Mo (bcc), in which the other material or the faces that meet changes"], "method": "Plane-wave PAW r²SCAN, at a cutoff of 450 eV, with no spin–orbit coupling, zero-point energy or entropy. The periodic cell has 154 sites and one guest for every 1.05 nm² of the interface, 9.5 Å from its images. Its size is fixed, and its second interface, whose atoms are held, is 13.3 Å away across the Mo. The learned potential PET-MAD proposed forms at the interface from 33 starts. r²SCAN relaxed 7 of those forms, mostly the likeliest to be lowest. The perfect crystal, in a cell of 128 sites, was searched likewise. The starts had the guest both on sites and in holes, and an atom that it replaces goes to the perfect crystal. A guest beside a vacancy wasn't tried, and a large one may lie lower there. Nor was it tried on the sites of the Ru or inside that, where it may lie lower. Relaxations ran to 0.015 eV/Å, looser than the program's default, on 4 k-points with a Gaussian smearing of 0.25 eV. Each energy is a single point on 24 k-points, at a smearing of 0.15 eV, with a search for lower electronic states, extrapolated to no smearing. In those the program solves a few k-points and interpolates to the rest, which isn't its default, and the search's trials take a coarser mesh. The other cells' meshes are about as dense. The other methods are such single points on r²SCAN's lowest structures, scaled to their own volume of Mo: PBEsol (360 eV, lengths × 0.9932) and RPBE (360 eV, lengths × 1.008). Neighbours are an element's atoms up to 1.25 times as far as its nearest. A segregation energy is a form's energy less that of the guest's lowest form in the perfect crystal, so a negative one means that the interface binds it. Whether the guest would dissolve or precipitate isn't tested.", "known_errors": "In our tests on 6 cases at interfaces, twice the area moved the lowest segregation energy by 0.04 eV on average (8% of the mean size, and at most 0.11 eV), and the change in the work of separation by 0.07 eV on average (8% of the mean size, and at most 0.18 eV). Harder searches on other potentials found a form over 0.05 eV lower, in the bulk or at the interface, in none of 20 random cases, and on the faces in 4 of 20. None of those tests had a compound wire or SiO2. ", "lab_check": "Too few measurements could be compared to pass or fail our segregation energies at interfaces. Against the only one, a loosely measured enthalpy at Al's interface with Al₂O₃, r²SCAN bound the guest too weakly, by 57% of the measured size.", "clean_interface": {"method": "r²SCAN", "surface_cells_of_wire_and_partner": [15, 16], "angle_between_their_shortest_lattice_vectors_deg": 24.7, "wire_strain_percent": 0, "partner_principal_strains_percent": [3.0, 0.9], "wire_thickness_A": 13.3, "partner_thickness_A": 8.6, "wire_atoms_in_a_full_layer": 15, "wire_atoms_added_at_the_interface": 0, "wires_outer_layers": [{"atoms": 15, "spacing_from_the_partners_first_layer_A": 2.27}], "pairs_across_the_interface": {"Mo-Ru": {"shortest_A": 2.43, "within_3.6_A": {"pairs_per_nm2": 51.3, "mean_A": 2.94}}}, "work_of_separation_J_m2": 4.95, "work_of_parting_one_layer_within_the_wire_J_m2": 5.99, "found_by": "learned potentials' searches over translations and the number of the wire's atoms, with the lowest forms relaxed in r²SCAN. The orientation and termination were chosen, and the interface was kept sharp."}, "in_the_perfect_crystal": [{"form": "in place of Mo", "r²SCAN": {"site_without_the_guest": {"neighbours": "14 Mo at a mean 2.91 Å", "Voronoi_volume_A3": 15.6}, "guest_to_neighbours_A": {"Mo": [2.75, 2.75, 2.75, 2.75, 2.76, 2.76, 2.76, 2.76, 3.12, 3.12, 3.12, 3.12, 3.12, 3.12]}, "guest_Voronoi_volume_A3": 15.9, "largest_move_of_the_host_A": 0.03, "guest_Bader_charge_e": -0.57}}], "at_the_interface": [{"form": "in place of Mo, 1.1 Å from the plane", "such_places_per_nm2": 1.9, "r²SCAN": {"site_without_the_guest": {"neighbours": "1 Ru at a mean 2.43 Å and 10 Mo at a mean 2.90 Å", "Voronoi_volume_A3": 15.9}, "guest_to_neighbours_A": {"Ru": [2.48], "Mo": [2.61, 2.63, 2.73, 2.73, 2.77, 2.77, 2.98, 2.99, 3.07, 3.16]}, "guest_Voronoi_volume_A3": 15.7, "largest_move_of_the_host_A": 0.14, "guest_Bader_charge_e": -0.47, "segregation_energy_eV": -0.6}}, {"form": "in place of Mo, 1.1 Å from the plane (the roomiest site)", "such_places_per_nm2": 0.95, "r²SCAN": {"site_without_the_guest": {"neighbours": "1 Ru at a mean 2.43 Å and 10 Mo at a mean 2.90 Å", "Voronoi_volume_A3": 15.9}, "guest_to_neighbours_A": {"Ru": [2.46], "Mo": [2.6, 2.64, 2.74, 2.74, 2.77, 2.78, 2.99, 2.99, 3.04, 3.21]}, "guest_Voronoi_volume_A3": 15.6, "largest_move_of_the_host_A": 0.15, "guest_Bader_charge_e": -0.45, "segregation_energy_eV": -0.54}}, {"form": "in place of Mo, 1.1 Å from the plane", "such_places_per_nm2": 1.9, "r²SCAN": {"site_without_the_guest": {"neighbours": "2 Ru at a mean 2.72 Å and 10 Mo at a mean 2.90 Å", "Voronoi_volume_A3": 15.7}, "guest_to_neighbours_A": {"Ru": [2.48], "Mo": [2.64, 2.69, 2.71, 2.76, 2.76, 2.77, 3.01, 3.07, 3.09, 3.23]}, "guest_Voronoi_volume_A3": 15.7, "largest_move_of_the_host_A": 0.09, "guest_Bader_charge_e": -0.41, "segregation_energy_eV": -0.35}}, {"form": "in place of Mo, 1.2 Å from the plane", "such_places_per_nm2": 0.95, "r²SCAN": {"site_without_the_guest": {"neighbours": "3 Ru at a mean 2.78 Å and 10 Mo at a mean 2.89 Å", "Voronoi_volume_A3": 15.6}, "guest_to_neighbours_A": {"Ru": [2.48, 2.93, 2.93], "Mo": [2.66, 2.77, 2.77, 2.77, 2.81, 2.81, 2.91, 3.08, 3.08, 3.27]}, "guest_Voronoi_volume_A3": 15.6, "largest_move_of_the_host_A": 0.07, "guest_Bader_charge_e": -0.35, "segregation_energy_eV": -0.35}}, {"form": "in place of Mo, 1.1 Å from the plane", "such_places_per_nm2": 1.9, "r²SCAN": {"site_without_the_guest": {"neighbours": "3 Ru at a mean 2.82 Å and 10 Mo at a mean 2.90 Å", "Voronoi_volume_A3": 15.6}, "guest_to_neighbours_A": {"Ru": [2.5, 2.97, 3.11], "Mo": [2.7, 2.7, 2.71, 2.72, 2.74, 2.78, 3.02, 3.17, 3.17, 3.21]}, "guest_Voronoi_volume_A3": 15.7, "largest_move_of_the_host_A": 0.07, "guest_Bader_charge_e": -0.39, "segregation_energy_eV": -0.33}}, {"form": "in place of Mo, 1.1 Å from the plane (the tightest site)", "such_places_per_nm2": 1.9, "r²SCAN": {"site_without_the_guest": {"neighbours": "3 Ru at a mean 2.77 Å and 10 Mo at a mean 2.89 Å", "Voronoi_volume_A3": 15.3}, "guest_to_neighbours_A": {"Ru": [2.57, 2.77, 2.91], "Mo": [2.7, 2.7, 2.7, 2.71, 2.76, 2.77, 3.07, 3.18, 3.19, 3.23]}, "guest_Voronoi_volume_A3": 15.5, "largest_move_of_the_host_A": 0.05, "guest_Bader_charge_e": -0.39, "segregation_energy_eV": -0.32}}], "lowest_form": {"segregation_energy_eV": {"r²SCAN": -0.6, "PBEsol": -0.56, "RPBE": -0.57}, "agreement": "The methods agree on the sign. In r²SCAN, PBEsol and RPBE the interface binds the guest. They span 0.04 eV, or 7% of the largest."}, "cohesion": {"method": "The cell is parted between its two materials by 13 Å of vacuum, with a dipole correction, and relaxed. The change in the work of separation is the guest's energy on the faces less that in its lowest form at the interface (Rice and Wang's measure), so a positive one strengthens it and a negative one embrittles it. This is ideal brittle parting, with no plasticity, and it matters only as far as the guest gathers there. r²SCAN relaxed 3 of the potential's forms on the faces. The two materials stay joined at the cell's second interface.", "lab_check": "This sort missed its lab check, of the sign of a guest's effect on adhesion. With the guest in the lowest form that counted on either face, r²SCAN (in some cases r²SCAN+rVV10) had the right sign in 12 of 13 cases where it lowers a measured adhesion, and in 6 of 11 where it raises one (3 of 11 before we found values on oxides' faces unsound, and stopped counting them). With the guest kept on the wire's face those were 9 of 13 and 9 of 11. Most of the measurements are loose, and a bare face can be far more reactive than a real one.", "with_the_guest_on_the_face_of_the_wire": {"form": "in place of Mo, 0.2 Å beyond the outermost plane of the face of Mo", "r²SCAN": {"site_without_the_guest": {"neighbours": "10 Mo at a mean 2.87 Å"}, "guest_to_neighbours_A": {"Mo": [2.75, 2.75, 2.75, 2.75, 2.83, 2.84, 3.14, 3.14, 3.18, 3.18]}, "largest_move_of_the_host_A": 0.04, "guest_Bader_charge_e": -0.59, "change_in_work_function_eV": -0.04, "segregation_energy_eV": -1.66}, "change_in_work_of_separation_eV_per_guest": {"r²SCAN": -1.06, "PBEsol": -1.01, "RPBE": -1.01}, "at_this_coverage": {"r²SCAN": {"J_m2": -0.16, "percent_of_the_clean_work": -3.3}}, "agreement": "The methods agree on the sign. In r²SCAN, PBEsol and RPBE it lowers the work of separation of the interface. They span 0.05 eV, or 5% of the largest."}, "with_the_guest_on_the_face_of_the_other_material": {"form": "added, 1.8 Å beyond the outermost plane of the face of Ru", "r²SCAN": {"guest_to_neighbours_A": {"Ru": [2.43, 2.44, 2.45]}, "largest_move_of_the_host_A": 0.15, "guest_Bader_charge_e": 0.13, "change_in_work_function_eV": 0.02, "segregation_energy_eV": -1.26}, "change_in_work_of_separation_eV_per_guest": {"r²SCAN": -0.66, "PBEsol": -0.56, "RPBE": -0.64}, "at_this_coverage": {"r²SCAN": {"J_m2": -0.1, "percent_of_the_clean_work": -2.0}}, "agreement": "The methods agree on the sign. In r²SCAN, PBEsol and RPBE it lowers the work of this parting, which isn't the easiest. They span 0.10 eV, or 15% of the largest."}}, "structure": {"about": "The lowest form at the interface, relaxed in r²SCAN, in Å, from the guest outwards. The interface is normal to z.", "cell": [[-5.457, -7.718, 0.0], [11.824, -2.573, 0.0], [-0.055, -0.078, 21.991]], "atoms": "Ge 0.00 0.00 0.00; Ru 0.37 0.11 2.45; Mo -0.90 -1.29 -2.08; Mo 0.93 1.32 -2.08; Mo 0.99 -2.54 0.21; Mo -2.73 0.02 0.19; Mo -0.90 2.61 0.23; Mo 2.77 -0.01 0.21; Mo -1.79 1.29 -2.01; Mo 1.82 -1.26 -2.02; Mo -1.76 -2.51 0.21; Mo 1.83 2.57 0.17; Ru -2.20 -1.03 2.50; Ru -1.97 1.66 2.42; Ru 0.02 -2.69 2.49; Ru 0.58 2.86 2.48; Ru 2.55 -1.50 2.46; Ru 2.84 1.30 2.44; Mo 0.00 0.01 -4.28; Mo 0.01 -3.84 -2.03; Mo -3.63 -1.27 -2.03; Mo 0.01 3.88 -2.03; Mo 3.66 1.30 -2.03; Mo -3.60 2.55 0.21; Mo 3.64 -2.55 0.23; Ru -1.23 0.26 4.57; Ru 0.99 -1.35 4.56; Ru 1.27 1.42 4.54; Mo 0.91 -2.56 -4.26; Ru -4.38 0.62 2.45; Mo -2.74 0.02 -4.26; Mo 2.73 0.01 -4.26; Mo -0.92 2.59 -4.26; Ru -2.47 -3.77 2.36; Mo -2.71 -3.84 -2.04; Mo 2.75 -3.84 -2.02; Mo -4.54 1.31 -2.01; Mo -2.71 3.88 -2.01; Mo 4.57 -1.26 -2.01; Mo 4.50 2.61 0.20; Mo -4.49 -2.65 0.19; Mo -1.83 -2.56 -4.27; Mo 1.82 2.59 -4.27; Ru -1.74 4.35 2.52; Ru 2.42 -4.18 2.40; Ru -1.51 -2.49 4.62; Mo -5.46 -0.02 0.22; Mo 5.54 0.11 0.20; Ru -1.02 2.97 4.63; Ru 5.00 -0.51 2.49; Ru -4.75 -2.03 2.53; Ru 3.47 -0.21 4.58; Ru -3.73 -0.82 4.59; Ru -4.28 3.39 2.49; Ru -3.51 1.92 4.59; Mo 3.63 -2.55 -4.24; Mo -3.63 2.58 -4.24; Ru 0.82 -4.07 4.57; Ru 3.32 -2.91 4.60; Ru 5.43 2.30 2.49; Ru 3.79 2.54 4.58; Mo -0.93 -1.27 -6.48; Ru 0.38 0.14 6.67; Mo 0.89 1.30 -6.49; Mo -4.55 -2.56 -4.25; Mo 4.55 2.59 -4.26; Mo -6.35 -1.27 -2.01; Mo 6.38 1.31 -2.04; Mo 1.81 -1.27 -6.48; Mo -1.84 1.30 -6.49; Mo 5.46 0.02 -4.24; Mo -5.46 0.02 -4.25; Ru -3.99 -3.56 4.58; Ru -2.12 -1.03 6.67; Ru -1.93 1.68 6.65; Ru 0.10 -2.65 6.68; Ru 0.57 2.85 6.67; Ru 2.58 -1.50 6.66; Ru -3.31 4.64 4.58; Ru 2.89 1.25 6.63; Ru -6.92 -0.59 2.48; Mo -0.02 -3.84 -6.48; Mo 3.62 1.30 -6.48; Mo -0.02 3.87 -6.48; Mo -3.66 -1.27 -6.49; Ru 5.99 0.86 4.57; Ru -6.01 0.71 4.59; Mo -7.23 -2.49 0.22; Mo 7.26 2.55 0.17; Ru -4.43 0.64 6.64; Mo 2.72 -3.84 -6.48; Mo 4.54 -1.27 -6.48; Ru -2.40 -3.77 6.65; Mo 2.71 3.87 -6.49; Mo -2.74 3.87 -6.48; Mo -4.57 1.30 -6.48; Ru -6.28 -2.02 4.60; Ru -1.72 4.41 6.69; Ru 2.42 -4.19 6.63; Ru 5.08 -0.43 6.64; Ru -4.63 -2.11 6.68; Ru -4.22 3.34 6.67; Mo -0.04 0.01 -8.70; Mo -7.28 -2.55 -4.24; Mo 7.28 2.59 -4.25; Ru -1.16 0.23 8.78; Ru 5.37 2.34 6.67; Ru 0.91 -1.31 8.76; Ru 1.39 1.48 8.74; Mo 0.89 -2.56 -8.70; Mo 2.70 0.02 -8.71; Mo -0.94 2.58 -8.71; Mo -2.77 0.01 -8.71; Mo 6.35 1.30 -6.48; Mo -6.38 -1.27 -6.48; Mo 1.78 2.58 -8.71; Mo -1.86 -2.57 -8.71; Ru -1.49 -2.50 8.86; Ru -1.03 2.96 8.86; Ru 3.54 -0.24 8.77; Ru -3.69 -0.72 8.74; Ru -6.92 -0.57 6.68; Ru -3.51 1.97 8.82; Ru 0.87 -4.07 8.76; Mo 3.61 -2.55 -8.70; Mo -3.67 2.58 -8.72; Ru 3.37 -2.87 8.89; Ru 3.86 2.54 8.82; Mo 4.52 2.58 -8.72; Mo -4.58 -2.56 -8.70; Mo 5.43 0.02 -8.71; Ru -4.02 -3.54 8.78; Mo -5.48 0.02 -8.71; Ru -3.29 4.66 8.76; Ru 5.98 0.82 8.73; Ru -6.02 0.73 8.77; Ru -6.16 -2.10 8.76; Mo -0.94 -1.25 -10.91; Mo 0.78 1.24 -10.95; Mo 1.86 -1.27 -10.93; Mo -1.88 1.32 -10.95; Mo -0.07 -3.84 -10.93; Mo -0.03 3.90 -10.91; Mo 3.57 1.29 -10.96; Mo 7.25 2.59 -8.68; Mo -3.71 -1.37 -10.95; Mo -7.31 -2.55 -8.70; Mo 4.52 -1.24 -10.93; Mo 2.66 -3.88 -10.93; Mo -2.76 3.85 -10.93; Mo 2.71 3.86 -10.95; Mo -4.59 1.27 -10.96; Mo 6.39 1.39 -10.93; Mo -6.44 -1.19 -10.93"}, "run_times": ["relaxations with the learned potential PET-MAD, which propose the guest's sites, 3 runs (128 to 154 atoms): 70 to 177 s each on 16 vCPUs (AMD EPYC, Intel Xeon).", "r²SCAN relaxation, 13 runs (128 to 154 atoms): 168 to 1,458 s each on 8 vCPUs (AMD EPYC, Intel Xeon).", "r²SCAN single point, with a search for lower electronic states, in the DFT code, 9 runs (128 to 154 atoms): 340 to 3,899 s each on 16 vCPUs (AMD EPYC, AMD EPYC 9755, Intel Xeon).", "PBEsol stresses of the perfect crystal, for its lattice, in the DFT code (1 atoms): 5 s on 16 vCPUs (AMD EPYC).", "PBEsol single point, with a search for lower electronic states, in the DFT code, 2 runs (128 to 154 atoms): 354 to 605 s each on 16 vCPUs (AMD EPYC 9755, Intel Xeon).", "PBEsol single point, with a search for lower electronic states, in the DFT code (128 atoms): 25 s on one H200.", "RPBE stresses of the perfect crystal, for its lattice, in the DFT code (1 atoms): 4 s on 16 vCPUs (AMD EPYC).", "RPBE single point, with a search for lower electronic states, in the DFT code, 3 runs (128 to 154 atoms): 197 to 1,498 s each on 16 vCPUs (Intel Xeon).", "RPBE single point, with a search for lower electronic states, in the DFT code (128 atoms): 15 s on one H200.", "PBEsol single point, with a search for lower electronic states, in the DFT code, 4 runs (154 to 155 atoms): 28 to 40 s each on one H100.", "r²SCAN relaxation (154 atoms): 15 s on one H200.", "r²SCAN relaxation, 3 runs (154 to 155 atoms): 343 to 423 s each on 16 vCPUs (AMD EPYC).", "r²SCAN relaxation (154 atoms): 20 s on one H100.", "r²SCAN single point, with a search for lower electronic states, in the DFT code (154 atoms): 91 s on one H200.", "r²SCAN single point, with a search for lower electronic states, in the DFT code, 2 runs (154 to 155 atoms): 102 to 109 s each on one H100.", "RPBE single point, with a search for lower electronic states, in the DFT code, 3 runs (154 to 155 atoms): 38 to 47 s each on one H100."]}